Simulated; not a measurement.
{"formula": "MgInPuCl6", "space_group": "P-31c", "property": "magnetic ground state among collinear orders", "method": {"name": "r²SCAN+U (U = 1 eV on Pu)", "program": "dft", "known_error": "Our tests don't give its error for the magnetic order of a compound of Np or Pu, and it can choose the wrong order, or give one to a crystal that really has none."}, "notes": ["The moments are spins alone, and a site's is that within a sphere whose radius is about 0.4 of its atom's shortest bond.", "The values with spin–orbit coupling rest on a further run, with no atom moved and the spins started along c. All the others leave it out. A small change in an actinide's spin doesn't show that the coupling matters little.", "The moments on plutonium are the spins alone, without the orbital moment, which opposes the spin and is usually as large or larger. The real moments on plutonium, and their order, may be quite different, or they may vanish. With five 5f electrons plutonium's real moment is about 1 μB at most, and with six it is zero, so a larger spin here doesn't mean a larger real moment.", "With spin–orbit coupling a gap in r²SCAN+U is usually too narrow, so it needn't be nearer the real one than the gap without."], "caution": "Some of these results are doubtful; see the notes after them.", "structure": {"cell": {"a": 6.887, "c": 13.578}, "sites": [["Mg", "2c", "1/3", "2/3", 0.25], ["In", "2b", 0, 0, 0], ["Pu", "2d", "2/3", "1/3", 0.25], ["Cl", "12i", 0.024, 0.381, 0.1423]], "relaxed_in": "r²SCAN+U (U = 1 eV on Pu)", "starting_structure": "a calculated one from the Alexandria database"}, "values": {"magnetic_order": "ferromagnetic", "kind_of_order_is_decided_in_this_method": false, "net_moment_μB_per_formula_unit": 5.0, "magnetisation_T": 0.21, "site_moments_μB": {"Pu": 4.72}, "with_spin_orbit": {"sizes_of_spin_moments_μB": {"Pu": 4.56}, "net_spin_moment_μB_per_formula_unit": 4.86}, "without_it_on_the_same_k_points": {"sizes_of_spin_moments_μB": {"Pu": 4.72}, "net_spin_moment_μB_per_formula_unit": 5.0}, "list_of_orders": [{"order": "parallel spins", "energy_meV_per_magnetic_atom": 0}, {"order": "spins opposed in none of the Pu–Pu pairs at 6.89 Å and half at 7.86 Å", "energy_meV_per_magnetic_atom": 0.0}, {"order": "spins opposed in none of the Pu–Pu pairs at 6.89 Å and all at 7.86 Å", "energy_meV_per_magnetic_atom": 0.0}, {"order": "spins opposed in 2/3 of the Pu–Pu pairs at 6.89 Å and half at 7.86 Å", "energy_meV_per_magnetic_atom": 0.1}]}, "ground_state": {"method": "r²SCAN+U", "program": "dft", "energy_above_hull_meV_per_atom": 38}, "notes_on_the_results": {"notes": ["By their coarse meshes of k-points, the list's energies can be several meV off.", "The lowest orders that were compared lie within 1 meV per magnetic atom of each other, so in this method the crystal would order only below about 10 K, if at all, unless other pairs of spins couple more strongly.", "The magnetic order is undecided, since the lowest states are too close to rank with confidence. One of them has opposed spins and no net moment, and the values are for another.", "This is the lowest state found from nine collinear starts. The list's distances and energies, per Pu, are from rougher runs with fewer k-points, on the structure relaxed from parallel spins. The list leaves out further states, from +0.1 up.", "An order of the f orbitals strains the crystal by up to 0.2% and shifts atoms by up to 0.02 Å, which is averaged out in the structure that is given.", "The electrons with a U may settle in several states, and this is the lowest that a search found in this cell. The orbitals with a U have less symmetry than the starting structure, and the atoms were free to follow. A run that starts from free atoms' orbitals, with high parallel spins, ends instead in a metal. That lies 55 meV per atom above the lowest state that a search of the orbitals finds, with both on a starting guess that a learned potential had relaxed and DFT hadn't."]}}